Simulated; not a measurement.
{"formula": "Ba3SrMo4O16", "space_group": "P1", "property": "surface energy and band edges", "of": {"face": "(0 0 1)", "terminations": ["Ba, with O at 0.21 Å and O at 0.53 Å beneath it as cut", "Ba, with O at 0.29 Å beneath it as cut"]}, "method": {"name": "r²SCAN on a slab, with HSE06 for the band edges that are marked so", "program": "dft", "known_error": "In our tests on ten faces, ionisation energies were on average 0.4 eV off in HSE06 and 0.8 in r²SCAN, and up to 1.1 and 1.7 too low (MgO), and seven faces' affinities 0.3 and 0.4 eV off on average, and up to 0.9 and 1.2; the surface energy is untested."}, "notes": ["The cut breaks 15.7 Ba–O (2.74 to 2.82 Å) bonds per nm², for the two new faces together.", "The slab's two sides differ, so its energy and stress are their means, and any pair of numbers is in the order of the terminations.", "The slab is bare and stoichiometric. A learned potential (PET-OMat) chose its cut and starting positions, from which r²SCAN relaxed it, with its middle held. A reconstruction may have been missed.", "The remaining notes are on the crystal's structure and ground state.", "In a wide-gap oxide of Ti, V, Nb, Ta, Mo or W, the gap in r²SCAN is typically 0 to 15% below the measured edge of absorption, by our tests."], "values": {"mean_surface_energy_J_per_m2": 0.54, "ionisation_energy_eV": [5.75, 5.81], "electron_affinity_eV": [1.34, 1.4], "ionisation_energy_hse06_eV": [6.49, 6.56], "electron_affinity_hse06_eV": [1.01, 1.07], "mean_tensile_surface_stress_averaged_over_directions_N_per_m": 0.1, "outer_atoms_move_out_from_slab_middle_A": [{"Ba": -0.26}, {"Ba": -0.28}]}, "structure": {"cell": {"a": 5.561, "b": 7.418, "c": 10.814, "alpha": 72.61, "beta": 75.07, "gamma": 68}, "sites": [["Ba", "1a", 0, 0, 0], ["Ba", "1a", 0.0032, 0.5022, 0.4957], ["Ba", "1a", 0.7504, 0.6244, 0.8725], ["Sr", "1a", 0.7507, 0.1268, 0.3742], ["Mo", "1a", 0.2505, 0.3705, 0.1279], ["Mo", "1a", 0.2509, 0.8815, 0.6182], ["Mo", "1a", 0.5009, 0.755, 0.2526], ["Mo", "1a", 0.5023, 0.2474, 0.743], ["O", "1a", 0.0366, 0.1095, 0.5401], ["O", "1a", 0.0513, 0.6073, 0.0522], ["O", "1a", 0.081, 0.1981, 0.1547], ["O", "1a", 0.1098, 0.6926, 0.6445], ["O", "1a", 0.1848, 0.8163, 0.3503], ["O", "1a", 0.19, 0.3037, 0.8444], ["O", "1a", 0.2941, 0.8854, 0.774], ["O", "1a", 0.3152, 0.3676, 0.2806], ["O", "1a", 0.461, 0.7572, 0.0948], ["O", "1a", 0.4605, 0.2431, 0.5867], ["O", "1a", 0.5539, 0.3141, 0.0201], ["O", "1a", 0.5649, 0.8333, 0.5175], ["O", "1a", 0.6545, 0.4285, 0.7215], ["O", "1a", 0.6596, 0.9318, 0.2333], ["O", "1a", 0.6961, 0.5156, 0.3288], ["O", "1a", 0.7055, 0.0152, 0.8218]], "relaxed_in": "r²SCAN", "starting_structure": "a calculated one from the Materials Project", "slab": {"atoms": 72, "thickness_A": 30.5, "surface_cell": {"a": 5.56, "b": 7.42, "gamma": 112.0}}}, "ground_state": {"method": "r²SCAN", "program": "dft", "energy_above_hull_meV_per_atom": 5, "magnetic_order": "none"}, "notes_on_the_results": {"notes": ["Another cut of this face gives 0.57 J/m², as the mean of its two sides."]}, "run_times": {"this_property": ["The learned potential PET-OMat, first guess at the structure, which DFT may not use (24 atoms): 14 s on 4 vCPUs (Intel Xeon).", "The learned potential PET-OMat, screening and relaxations of candidate slabs, 3 runs (at most 128 atoms): from 2.4 min (1 face) to 11 min (20 faces) on 16 vCPUs, summing to 18 min.", "r²SCAN single point, 19 runs: from 16 s (24 atoms, 32 k-points) to 2.2 min (96 atoms, 8 k-points, cell with vacuum) on 16 vCPUs, summing to 15 min.", "r²SCAN relaxation in a fixed cell, 8 runs (cell with vacuum): from 37 s (48 atoms, 6 k-points, 6 steps) to 2.6 min (96 atoms, 6 k-points, 6 steps) on 16 vCPUs, summing to 10 min.", "r²SCAN single point with band energies, 4 runs (cell with vacuum): from 2.2 min (72 atoms, 8 k-points, bands at 22 k-points) to 4.8 min (96 atoms, 8 k-points, bands at 22 k-points) on 16 vCPUs (Intel Xeon), summing to 15 min.", "r²SCAN single point with band energies (24 atoms, 18 k-points, bands at 1 k-point): 26 s on 4 vCPUs (Intel Xeon).", "HSE06 single point with band energies (24 atoms, 18 k-points, bands at 3 k-points): 58 s on 16 vCPUs (Intel Xeon).", "HSE06 single point, 4 runs (cell with vacuum): from 1.7 min to 4.2 min (both of those: 48 atoms, 6 k-points) on 16 vCPUs (Intel Xeon), summing to 11 min.", "Together these used 18 vCPU-hours.", "These runs were for 4 cuts of its faces together."]}}